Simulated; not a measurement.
{"material": "amorphous Si₀.₈Sn₀.₂O₁.₂₂N₀.₅₂ on GaN", "family": "amorphous insulators on GaN and silicon carbide", "design": {"channel": "GaN", "host": "Si", "guest": "Sn", "share": 0.2, "nitrogen": 0.3}, "what": "one periodic stack of amorphous Si₀.₈Sn₀.₂O₁.₂₂N₀.₅₂ and GaN(0001), with two interfaces", "formula": "Ga120Sn9H18N146O60Si36", "method": "Quenched from the melt with the learned potential PET-MAD, and partly relaxed in r²SCAN with the channel's inner planes held. The barriers use this stack's line-up, HSE06 edges for the channel, and dielectric-dependent PBE0 edges for the vibrating glass. The channel is two mirrored halves, whose backs are capped with hydrogen and face each other across a gap.", "check_against_measurements": {"summary": "Barriers for holes were compared with 18 photoemission values from three groups, mostly of simple oxides on GaN. A change of insulator within one group's values was 0.63 eV off, against 1.03 eV for predicting no change, but among the metal oxides alone it was hardly better than predicting no change. Barriers for electrons failed the same check (1.6 eV off, no better than no change), and oxynitrides, the interface's own dipole and the other properties are unchecked.", "properties": {"barrier for holes": {"bar": "missed, with an error in a change of 0.63 eV, where 0.5 was allowed and predicting no change gives 1.03", "least_change_taken_as_resolved": "0.65 eV"}}, "failed": {"barrier for electrons": "an error in a change of 1.63 eV, against a bar of 0.50 and 1.60 for predicting no change"}}, "known_limit": "Against 12 measured cases on GaN and SiC, ten of this method's conduction edges were within about 0.8 eV, as often high as low. MgO's was about 3 eV too low, and that of an oxide of Al and Ti 1.5 eV too high. So a change in the barrier for electrons between insulators was no better than predicting none.", "caveats": ["By our own rule, a cell is partly crystallised if its cations' strongest Bragg peak is over half a perfect crystal's. Glassy ones have 0.15 to 0.4 of it, and some lie between.", "The hybrid's gaps of these glasses can miss those of real films by about 2 eV either way. Silica's is 9.9 eV against a measured 8.9 (Afanas'ev and Stesmans, 2000), and MgO's barriers on GaN are 2.3 eV for holes and 0.1 for electrons, against a measured 1.2 and 2.8 (Supardan and colleagues, 2019)."], "against_photoemission": "This very pair wasn't compared. In the check's SiO₂ on GaN, the barrier for holes is within 0.1 eV of the median of 2 series of measurements (whose values span 1.2 eV). Nitrogen moves the valence edge, and this design may miss by another amount.", "quench_ps": 13.8, "partly_crystallised": false, "strongest_bragg_peak_of_the_cations": 0.234, "barriers_ev": {"electrons": null, "holes": null}, "r2scan_gap_at_one_k_point_ev": 0.235, "largest_force_left_ev_angstrom": 1.963, "structure_from_learned_potential": {"lattice_angstrom": [[9.567, 5.524, 0.0], [-9.567, 5.524, 0.0], [0.0, 0.0, 48.621]], "sites_fractional": [["Ga", 0.0012, 0.5084, 0.5702], ["Ga", 0.162, 0.8369, 0.5744], ["Ga", 0.9972, 0.9977, 0.5763], ["Ga", 0.1702, 0.3404, 0.5749], ["Ga", 0.3344, 0.6701, 0.5795], ["Ga", 0.3334, 0.17, 0.5763], ["Ga", 0.5059, 0.5062, 0.5768], ["Ga", 0.6663, 0.8371, 0.5762], ["Ga", 0.4922, 0.9954, 0.578], ["Ga", 0.6606, 0.3307, 0.5788], ["Ga", 0.8198, 0.6643, 0.5799], ["Ga", 0.8347, 0.1675, 0.5786], ["N", 0.1665, 0.6735, 0.5616], ["N", 0.3307, 0.0026, 0.5633], ["N", 0.1629, 0.1679, 0.5645], ["N", 0.335, 0.5038, 0.563], ["N", 0.4971, 0.8334, 0.564], ["N", 0.5001, 0.3351, 0.5635], ["N", 0.6685, 0.6746, 0.5618], ["N", 0.8348, 0.0044, 0.5642], ["N", 0.6643, 0.1643, 0.566], ["N", 0.8281, 0.5002, 0.5651], ["N", 0.9946, 0.833, 0.5633], ["N", 0.9989, 0.3375, 0.5637], ["Ga", 0.1687, 0.6688, 0.5222], ["Ga", 0.3337, 0.0006, 0.5234], ["Ga", 0.1663, 0.1663, 0.5237], ["Ga", 0.3346, 0.5015, 0.5235], ["Ga", 0.4992, 0.8326, 0.5241], ["Ga", 0.5002, 0.3341, 0.5237], ["Ga", 0.6673, 0.6678, 0.523], ["Ga", 0.8331, 1.0, 0.5237], ["Ga", 0.6661, 0.1661, 0.5248], ["Ga", 0.8305, 0.5006, 0.5237], ["Ga", 0.9986, 0.8327, 0.5235], ["Ga", 0.9995, 0.3323, 0.5229], ["N", 0.0, 0.5, 0.5105], ["N", 0.1667, 0.8333, 0.5105], ["N", 0.0, 0.0, 0.5105], ["N", 0.1667, 0.3333, 0.5105], ["N", 0.3333, 0.6667, 0.5105], ["N", 0.3333, 0.1667, 0.5105], ["N", 0.5, 0.5, 0.5105], ["N", 0.6667, 0.8333, 0.5105], ["N", 0.5, 0.0, 0.5105], ["N", 0.6667, 0.3333, 0.5105], ["N", 0.8333, 0.6667, 0.5105], ["N", 0.8333, 0.1667, 0.5105], ["Ga", 0.0, 0.5, 0.4702], ["Ga", 0.1667, 0.8333, 0.4702], ["Ga", 0.0, 0.0, 0.4702], ["Ga", 0.1667, 0.3333, 0.4702], ["Ga", 0.3333, 0.6667, 0.4702], ["Ga", 0.3333, 0.1667, 0.4702], ["Ga", 0.5, 0.5, 0.4702], ["Ga", 0.6667, 0.8333, 0.4702], ["Ga", 0.5, 0.0, 0.4702], ["Ga", 0.6667, 0.3333, 0.4702], ["Ga", 0.8333, 0.6667, 0.4702], ["Ga", 0.8333, 0.1667, 0.4702], ["N", 0.1667, 0.6667, 0.4571], ["N", 0.3333, 1.0, 0.4571], ["N", 0.1667, 0.1667, 0.4571], ["N", 0.3333, 0.5, 0.4571], ["N", 0.5, 0.8333, 0.4571], ["N", 0.5, 0.3333, 0.4571], ["N", 0.6667, 0.6667, 0.4571], ["N", 0.8333, 1.0, 0.4571], ["N", 0.6667, 0.1667, 0.4571], ["N", 0.8333, 0.5, 0.4571], ["N", 0.0, 0.8333, 0.4571], ["N", 1.0, 0.3333, 0.4571], ["Ga", 0.1667, 0.6667, 0.4168], ["Ga", 0.3333, 1.0, 0.4168], ["Ga", 0.1667, 0.1667, 0.4168], ["Ga", 0.3333, 0.5, 0.4168], ["Ga", 0.5, 0.8333, 0.4168], ["Ga", 0.5, 0.3333, 0.4168], ["Ga", 0.6667, 0.6667, 0.4168], ["Ga", 0.8333, 1.0, 0.4168], ["Ga", 0.6667, 0.1667, 0.4168], ["Ga", 0.8333, 0.5, 0.4168], ["Ga", 0.0, 0.8333, 0.4168], ["Ga", 1.0, 0.3333, 0.4168], ["N", 0.0, 0.5, 0.4037], ["N", 0.1667, 0.8333, 0.4037], ["N", 0.0, 0.0, 0.4037], ["N", 0.1667, 0.3333, 0.4037], ["N", 0.3333, 0.6667, 0.4037], ["N", 0.3333, 0.1667, 0.4037], ["N", 0.5, 0.5, 0.4037], ["N", 0.6667, 0.8333, 0.4037], ["N", 0.5, 0.0, 0.4037], ["N", 0.6667, 0.3333, 0.4037], ["N", 0.8333, 0.6667, 0.4037], ["N", 0.8333, 0.1667, 0.4037], ["Ga", 0.0, 0.5, 0.3634], ["Ga", 0.1667, 0.8333, 0.3634], ["Ga", 0.0, 0.0, 0.3634], ["Ga", 0.1667, 0.3333, 0.3634], ["Ga", 0.3333, 0.6667, 0.3634], ["Ga", 0.3333, 0.1667, 0.3634], ["Ga", 0.5, 0.5, 0.3634], ["Ga", 0.6667, 0.8333, 0.3634], ["Ga", 0.5, 0.0, 0.3634], ["Ga", 0.6667, 0.3333, 0.3634], ["Ga", 0.8333, 0.6667, 0.3634], ["Ga", 0.8333, 0.1667, 0.3634], ["N", 0.1667, 0.6667, 0.3502], ["N", 0.3333, 1.0, 0.3502], ["N", 0.1667, 0.1667, 0.3502], ["N", 0.3333, 0.5, 0.3502], ["N", 0.5, 0.8333, 0.3502], ["N", 0.5, 0.3333, 0.3502], ["N", 0.6667, 0.6667, 0.3502], ["N", 0.8333, 1.0, 0.3502], ["N", 0.6667, 0.1667, 0.3502], ["N", 0.8333, 0.5, 0.3502], ["N", 0.0, 0.8333, 0.3502], ["N", 1.0, 0.3333, 0.3502], ["H", 0.3333, 1.0, 0.3293], ["H", 0.1667, 0.1667, 0.3293], ["H", 0.3333, 0.5, 0.3293], ["H", 0.5, 0.8333, 0.3293], ["H", 0.6667, 0.6667, 0.3293], ["H", 0.6667, 0.1667, 0.3293], ["H", 0.8333, 0.5, 0.3293], ["H", 0.0, 0.8333, 0.3293], ["H", 1.0, 0.3333, 0.3293], ["Ga", 0.0115, 0.503, 0.0025], ["Ga", 0.165, 0.8307, 0.0015], ["Ga", 0.9884, 0.9828, 0.001], ["Ga", 0.164, 0.3292, 0.0013], ["Ga", 0.3358, 0.6674, 0.0003], ["Ga", 0.3378, 0.1717, 0.9991], ["Ga", 0.5029, 0.5003, 0.0003], ["Ga", 0.6847, 0.839, 0.9943], ["Ga", 0.5034, 0.0014, 0.0007], ["Ga", 0.7056, 0.3537, 0.9888], ["Ga", 0.8348, 0.6748, 0.9963], ["Ga", 0.8362, 0.1631, 0.9997], ["N", 0.1763, 0.6709, 0.0149], ["N", 0.3364, 0.0031, 0.0126], ["N", 0.1629, 0.1582, 0.0133], ["N", 0.3346, 0.4986, 0.0131], ["N", 0.5064, 0.8355, 0.0125], ["N", 0.5113, 0.337, 0.0105], ["N", 0.6644, 0.6676, 0.0124], ["N", 0.8319, 0.9984, 0.0143], ["N", 0.6707, 0.1736, 0.0107], ["N", 0.8445, 0.5083, 0.0115], ["N", 0.0044, 0.83, 0.0168], ["N", 0.9985, 0.328, 0.0147], ["Ga", 0.1682, 0.6677, 0.0539], ["Ga", 0.3335, 0.0006, 0.0529], ["Ga", 0.1658, 0.1643, 0.0528], ["Ga", 0.3341, 0.5001, 0.0531], ["Ga", 0.5022, 0.8339, 0.0523], ["Ga", 0.5035, 0.3343, 0.0513], ["Ga", 0.6674, 0.6684, 0.0521], ["Ga", 0.8322, 0.9988, 0.0533], ["Ga", 0.6676, 0.1698, 0.0516], ["Ga", 0.8329, 0.5008, 0.0515], ["Ga", 0.9996, 0.8324, 0.0546], ["Ga", 0.9993, 0.3316, 0.0538], ["N", 0.0, 0.5, 0.0666], ["N", 0.1667, 0.8333, 0.0666], ["N", 0.0, 0.0, 0.0666], ["N", 0.1667, 0.3333, 0.0666], ["N", 0.3333, 0.6667, 0.0666], ["N", 0.3333, 0.1667, 0.0666], ["N", 0.5, 0.5, 0.0666], ["N", 0.6667, 0.8333, 0.0666], ["N", 0.5, 0.0, 0.0666], ["N", 0.6667, 0.3333, 0.0666], ["N", 0.8333, 0.6667, 0.0666], ["N", 0.8333, 0.1667, 0.0666], ["Ga", 0.0, 0.5, 0.1068], ["Ga", 0.1667, 0.8333, 0.1068], ["Ga", 0.0, 0.0, 0.1068], ["Ga", 0.1667, 0.3333, 0.1068], ["Ga", 0.3333, 0.6667, 0.1068], ["Ga", 0.3333, 0.1667, 0.1068], ["Ga", 0.5, 0.5, 0.1068], ["Ga", 0.6667, 0.8333, 0.1068], ["Ga", 0.5, 0.0, 0.1068], ["Ga", 0.6667, 0.3333, 0.1068], ["Ga", 0.8333, 0.6667, 0.1068], ["Ga", 0.8333, 0.1667, 0.1068], ["N", 0.1667, 0.6667, 0.12], ["N", 0.3333, 1.0, 0.12], ["N", 0.1667, 0.1667, 0.12], ["N", 0.3333, 0.5, 0.12], ["N", 0.5, 0.8333, 0.12], ["N", 0.5, 0.3333, 0.12], ["N", 0.6667, 0.6667, 0.12], ["N", 0.8333, 1.0, 0.12], ["N", 0.6667, 0.1667, 0.12], ["N", 0.8333, 0.5, 0.12], ["N", 0.0, 0.8333, 0.12], ["N", 1.0, 0.3333, 0.12], ["Ga", 0.1667, 0.6667, 0.1603], ["Ga", 0.3333, 1.0, 0.1603], ["Ga", 0.1667, 0.1667, 0.1603], ["Ga", 0.3333, 0.5, 0.1603], ["Ga", 0.5, 0.8333, 0.1603], ["Ga", 0.5, 0.3333, 0.1603], ["Ga", 0.6667, 0.6667, 0.1603], ["Ga", 0.8333, 1.0, 0.1603], ["Ga", 0.6667, 0.1667, 0.1603], ["Ga", 0.8333, 0.5, 0.1603], ["Ga", 0.0, 0.8333, 0.1603], ["Ga", 1.0, 0.3333, 0.1603], ["N", 0.0, 0.5, 0.1734], ["N", 0.1667, 0.8333, 0.1734], ["N", 0.0, 0.0, 0.1734], ["N", 0.1667, 0.3333, 0.1734], ["N", 0.3333, 0.6667, 0.1734], ["N", 0.3333, 0.1667, 0.1734], ["N", 0.5, 0.5, 0.1734], ["N", 0.6667, 0.8333, 0.1734], ["N", 0.5, 0.0, 0.1734], ["N", 0.6667, 0.3333, 0.1734], ["N", 0.8333, 0.6667, 0.1734], ["N", 0.8333, 0.1667, 0.1734], ["Ga", 0.0, 0.5, 0.2137], ["Ga", 0.1667, 0.8333, 0.2137], ["Ga", 0.0, 0.0, 0.2137], ["Ga", 0.1667, 0.3333, 0.2137], ["Ga", 0.3333, 0.6667, 0.2137], ["Ga", 0.3333, 0.1667, 0.2137], ["Ga", 0.5, 0.5, 0.2137], ["Ga", 0.6667, 0.8333, 0.2137], ["Ga", 0.5, 0.0, 0.2137], ["Ga", 0.6667, 0.3333, 0.2137], ["Ga", 0.8333, 0.6667, 0.2137], ["Ga", 0.8333, 0.1667, 0.2137], ["N", 0.1667, 0.6667, 0.2268], ["N", 0.3333, 1.0, 0.2268], ["N", 0.1667, 0.1667, 0.2268], ["N", 0.3333, 0.5, 0.2268], ["N", 0.5, 0.8333, 0.2268], ["N", 0.5, 0.3333, 0.2268], ["N", 0.6667, 0.6667, 0.2268], ["N", 0.8333, 1.0, 0.2268], ["N", 0.6667, 0.1667, 0.2268], ["N", 0.8333, 0.5, 0.2268], ["N", 0.0, 0.8333, 0.2268], ["N", 1.0, 0.3333, 0.2268], ["H", 0.3333, 1.0, 0.2478], ["H", 0.1667, 0.1667, 0.2478], ["H", 0.3333, 0.5, 0.2478], ["H", 0.5, 0.8333, 0.2478], ["H", 0.6667, 0.6667, 0.2478], ["H", 0.6667, 0.1667, 0.2478], ["H", 0.8333, 0.5, 0.2478], ["H", 0.0, 0.8333, 0.2478], ["H", 1.0, 0.3333, 0.2478], ["N", 0.4068, 0.2832, 0.8762], ["O", 0.7208, 0.0693, 0.8646], ["O", 0.0209, 0.8219, 0.921], ["Si", 0.2699, 0.5659, 0.7129], ["Sn", 0.0702, 0.5745, 0.8829], ["Si", 0.2338, 0.1745, 0.8874], ["Si", 0.2093, 0.2129, 0.9493], ["O", 0.3418, 0.6665, 0.9619], ["N", 0.1442, 0.2616, 0.7364], ["O", 0.8825, 0.6154, 0.7004], ["Sn", 0.9885, 0.038, 0.7403], ["Si", 0.4952, 0.4252, 0.8554], ["N", 0.6596, 0.3307, 0.6184], ["Si", 0.1332, 0.4224, 0.8429], ["N", 0.6183, 0.5542, 0.6105], ["O", 0.1845, 0.1631, 0.6561], ["O", 0.6845, 0.8245, 0.8791], ["Si", 0.6148, 0.4437, 0.6348], ["Si", 0.3722, 0.4874, 0.8086], ["N", 0.3651, 0.4768, 0.7034], ["N", 0.058, 0.5059, 0.8261], ["O", 0.3645, 0.7959, 0.8024], ["N", 0.8585, 0.1695, 0.6178], ["N", 0.957, 0.2907, 0.9212], ["N", 0.1324, 0.4298, 0.878], ["Si", 0.1583, 0.3868, 0.7612], ["O", 0.6517, 0.4578, 0.8505], ["O", 0.4336, 0.4015, 0.8241], ["O", 0.471, 0.6789, 0.9146], ["N", 0.8934, 0.9552, 0.7776], ["O", 0.0048, 0.9848, 0.6171], ["O", 0.4591, 0.9884, 0.8766], ["Si", 0.7727, 0.4631, 0.6858], ["N", 0.4531, 0.3844, 0.6524], ["Si", 0.3333, 0.9783, 0.8962], ["Si", 0.2245, 0.5219, 0.6292], ["N", 0.1143, 0.8149, 0.9651], ["O", 0.6866, 0.6492, 0.9163], ["O", 0.6056, 0.8815, 0.7751], ["Sn", 0.0326, 0.1767, 0.6372], ["N", 0.292, 0.8511, 0.9199], ["N", 0.3532, 0.2097, 0.7147], ["Si", 0.1235, 0.7595, 0.9333], ["Si", 0.9683, 0.4351, 0.942], ["O", 0.7578, 0.3127, 0.829], ["Si", 0.2946, 0.8284, 0.6274], ["N", 0.869, 0.8323, 0.9723], ["O", 0.3463, 0.7321, 0.7053], ["O", 0.343, 0.2096, 0.9622], ["Si", 0.5217, 0.2726, 0.8995], ["Sn", 0.4783, 0.9555, 0.9455], ["Si", 0.4772, 0.6762, 0.9481], ["O", 0.0118, 0.3642, 0.7705], ["N", 0.2362, 0.6668, 0.6137], ["O", 0.0088, 0.8242, 0.6619], ["O", 0.1709, 0.3617, 0.6135], ["Sn", 0.7941, 0.2875, 0.6374], ["N", 0.6521, 0.0674, 0.9195], ["N", 0.1434, 0.0013, 0.7603], ["O", 0.485, 0.6364, 0.796], ["Si", 0.3404, 0.212, 0.6451], ["Sn", 0.0394, 0.9316, 0.7979], ["O", 0.7266, 0.53, 0.9655], ["O", 0.0676, 0.4943, 0.9682], ["Si", 0.6337, 0.5301, 0.9403], ["N", 0.8506, 0.3701, 0.6759], ["O", 0.6658, 0.8229, 0.614], ["O", 0.124, 0.0674, 0.8274], ["Si", 0.7684, 0.0076, 0.7722], ["O", 0.1148, 0.4963, 0.6992], ["Si", 0.7145, 0.9283, 0.8534], ["O", 0.5574, 0.6539, 0.6594], ["Si", 0.3108, 0.8492, 0.6936], ["Si", 0.0856, 0.2879, 0.9], ["Si", 0.4231, 0.5037, 0.6691], ["O", 0.3394, 0.1796, 0.6133], ["O", 0.6064, 0.8227, 0.9588], ["O", 0.573, 0.3887, 0.9232], ["O", 0.4383, 0.9461, 0.614], ["O", 0.8671, 0.9776, 0.8402], ["O", 0.7288, 0.5194, 0.6591], ["Si", 0.5696, 0.6677, 0.6255], ["Si", 0.4695, 0.1864, 0.6948], ["O", 0.511, 0.5632, 0.8709], ["Sn", 0.9077, 0.3126, 0.8071], ["O", 0.4287, 0.1236, 0.9155], ["O", 0.2188, 0.0178, 0.8847], ["O", 0.964, 0.8949, 0.7106], ["O", 0.1706, 0.3165, 0.9647], ["Si", 0.0175, 0.3973, 0.675], ["N", 0.2166, 0.2609, 0.9158], ["N", 0.0832, 0.1659, 0.8751], ["O", 0.1957, 0.7518, 0.8629], ["O", 0.2491, 0.5392, 0.7453], ["O", 0.8132, 0.0508, 0.7393], ["O", 0.5059, 0.545, 0.9573], ["O", 0.2957, 0.5209, 0.8332], ["O", 0.1543, 0.8186, 0.7047], ["O", 0.2668, 0.3908, 0.7843], ["Si", 0.5111, 0.7938, 0.8015], ["O", 0.8113, 0.0954, 0.9643], ["O", 0.7746, 0.1303, 0.7906], ["O", 0.3032, 0.8375, 0.6606], ["N", 0.4206, 0.0154, 0.7079], ["O", 0.6221, 0.3309, 0.6985], ["O", 0.2872, 0.5105, 0.6586], ["O", 0.9034, 0.7078, 0.6139], ["Si", 0.2899, 0.3163, 0.7185], ["O", 0.417, 0.1417, 0.6631], ["Si", 0.9935, 0.7854, 0.695], ["Si", 0.0094, 0.88, 0.9517], ["Si", 0.0155, 0.8452, 0.629], ["Sn", 0.2917, 0.0236, 0.7373], ["O", 0.8843, 0.5128, 0.8691], ["Si", 0.7452, 0.3855, 0.8568], ["Sn", 0.1835, 0.7126, 0.8229], ["O", 0.4097, 0.5963, 0.6131], ["O", 0.0029, 0.244, 0.673], ["O", 0.0746, 0.7793, 0.803], ["O", 0.0799, 0.05, 0.9521], ["O", 0.1708, 0.8699, 0.6167], ["N", 0.6514, 0.2625, 0.8819], ["O", 0.5977, 0.8526, 0.8299], ["Si", 0.7972, 0.1828, 0.9391], ["Si", 0.5903, 0.6786, 0.8946], ["N", 0.7954, 0.327, 0.9538], ["Si", 0.0238, 0.117, 0.8427], ["Si", 0.6233, 0.0963, 0.8859], ["N", 0.0391, 0.5881, 0.9229], ["N", 0.0362, 0.2613, 0.8283], ["O", 0.0589, 0.4635, 0.6434]]}, "structure_after_r2scan": {"lattice_angstrom": [[9.567, 5.524, 0.0], [-9.567, 5.524, 0.0], [0.0, 0.0, 48.621]], "sites_fractional": [["Ga", 0.999, 0.5053, 0.5709], ["Ga", 0.1621, 0.8357, 0.5752], ["Ga", 0.9979, 0.9943, 0.5768], ["Ga", 0.1709, 0.3392, 0.5746], ["Ga", 0.3344, 0.6706, 0.5775], ["Ga", 0.3342, 0.1688, 0.5767], ["Ga", 0.5054, 0.5065, 0.5783], ["Ga", 0.6663, 0.8356, 0.5764], ["Ga", 0.4947, 0.996, 0.5778], ["Ga", 0.6614, 0.3287, 0.5791], ["Ga", 0.8162, 0.6583, 0.5819], ["Ga", 0.8367, 0.1654, 0.5788], ["N", 0.165, 0.6714, 0.5624], ["N", 0.3314, 0.0013, 0.5635], ["N", 0.1635, 0.1662, 0.5647], ["N", 0.335, 0.5038, 0.5627], ["N", 0.4993, 0.8344, 0.5635], ["N", 0.5005, 0.3358, 0.5642], ["N", 0.6674, 0.6728, 0.5623], ["N", 0.8359, 0.002, 0.5644], ["N", 0.6665, 0.1637, 0.5659], ["N", 0.8273, 0.4986, 0.5652], ["N", 0.9947, 0.8305, 0.5638], ["N", 0.9995, 0.3362, 0.5637], ["Ga", 0.1681, 0.6686, 0.5225], ["Ga", 0.3337, 0.0005, 0.5236], ["Ga", 0.1662, 0.1658, 0.5238], ["Ga", 0.3348, 0.5014, 0.5233], ["Ga", 0.5002, 0.8333, 0.5237], ["Ga", 0.5003, 0.3346, 0.5241], ["Ga", 0.6672, 0.6675, 0.5235], ["Ga", 0.8334, 0.9997, 0.5239], ["Ga", 0.6664, 0.1662, 0.5248], ["Ga", 0.8303, 0.5007, 0.524], ["Ga", 0.9983, 0.8323, 0.524], ["Ga", 0.9995, 0.3323, 0.523], ["N", 0.0, 0.5, 0.5105], ["N", 0.1667, 0.8333, 0.5105], ["N", 0.0, 0.0, 0.5105], ["N", 0.1667, 0.3333, 0.5105], ["N", 0.3333, 0.6667, 0.5105], ["N", 0.3333, 0.1667, 0.5105], ["N", 0.5, 0.5, 0.5105], ["N", 0.6667, 0.8333, 0.5105], ["N", 0.5, 0.0, 0.5105], ["N", 0.6667, 0.3333, 0.5105], ["N", 0.8333, 0.6667, 0.5105], ["N", 0.8333, 0.1667, 0.5105], ["Ga", 0.0, 0.5, 0.4702], ["Ga", 0.1667, 0.8333, 0.4702], ["Ga", 0.0, 0.0, 0.4702], ["Ga", 0.1667, 0.3333, 0.4702], ["Ga", 0.3333, 0.6667, 0.4702], ["Ga", 0.3333, 0.1667, 0.4702], ["Ga", 0.5, 0.5, 0.4702], ["Ga", 0.6667, 0.8333, 0.4702], ["Ga", 0.5, 0.0, 0.4702], ["Ga", 0.6667, 0.3333, 0.4702], ["Ga", 0.8333, 0.6667, 0.4702], ["Ga", 0.8333, 0.1667, 0.4702], ["N", 0.1667, 0.6667, 0.4571], ["N", 0.3333, 1.0, 0.4571], ["N", 0.1667, 0.1667, 0.4571], ["N", 0.3333, 0.5, 0.4571], ["N", 0.5, 0.8333, 0.4571], ["N", 0.5, 0.3333, 0.4571], ["N", 0.6667, 0.6667, 0.4571], ["N", 0.8333, 1.0, 0.4571], ["N", 0.6667, 0.1667, 0.4571], ["N", 0.8333, 0.5, 0.4571], ["N", 0.0, 0.8333, 0.4571], ["N", 1.0, 0.3333, 0.4571], ["Ga", 0.1667, 0.6667, 0.4168], ["Ga", 0.3333, 1.0, 0.4168], ["Ga", 0.1667, 0.1667, 0.4168], ["Ga", 0.3333, 0.5, 0.4168], ["Ga", 0.5, 0.8333, 0.4168], ["Ga", 0.5, 0.3333, 0.4168], ["Ga", 0.6667, 0.6667, 0.4168], ["Ga", 0.8333, 1.0, 0.4168], ["Ga", 0.6667, 0.1667, 0.4168], ["Ga", 0.8333, 0.5, 0.4168], ["Ga", 0.0, 0.8333, 0.4168], ["Ga", 1.0, 0.3333, 0.4168], ["N", 0.0, 0.5, 0.4037], ["N", 0.1667, 0.8333, 0.4037], ["N", 0.0, 0.0, 0.4037], ["N", 0.1667, 0.3333, 0.4037], ["N", 0.3333, 0.6667, 0.4037], ["N", 0.3333, 0.1667, 0.4037], ["N", 0.5, 0.5, 0.4037], ["N", 0.6667, 0.8333, 0.4037], ["N", 0.5, 0.0, 0.4037], ["N", 0.6667, 0.3333, 0.4037], ["N", 0.8333, 0.6667, 0.4037], ["N", 0.8333, 0.1667, 0.4037], ["Ga", 0.0, 0.5, 0.3634], ["Ga", 0.1667, 0.8333, 0.3634], ["Ga", 0.0, 0.0, 0.3634], ["Ga", 0.1667, 0.3333, 0.3634], ["Ga", 0.3333, 0.6667, 0.3634], ["Ga", 0.3333, 0.1667, 0.3634], ["Ga", 0.5, 0.5, 0.3634], ["Ga", 0.6667, 0.8333, 0.3634], ["Ga", 0.5, 0.0, 0.3634], ["Ga", 0.6667, 0.3333, 0.3634], ["Ga", 0.8333, 0.6667, 0.3634], ["Ga", 0.8333, 0.1667, 0.3634], ["N", 0.1667, 0.6667, 0.3502], ["N", 0.3333, 1.0, 0.3502], ["N", 0.1667, 0.1667, 0.3502], ["N", 0.3333, 0.5, 0.3502], ["N", 0.5, 0.8333, 0.3502], ["N", 0.5, 0.3333, 0.3502], ["N", 0.6667, 0.6667, 0.3502], ["N", 0.8333, 1.0, 0.3502], ["N", 0.6667, 0.1667, 0.3502], ["N", 0.8333, 0.5, 0.3502], ["N", 0.0, 0.8333, 0.3502], ["N", 1.0, 0.3333, 0.3502], ["H", 0.3333, 1.0, 0.3293], ["H", 0.1667, 0.1667, 0.3293], ["H", 0.3333, 0.5, 0.3293], ["H", 0.5, 0.8333, 0.3293], ["H", 0.6667, 0.6667, 0.3293], ["H", 0.6667, 0.1667, 0.3293], ["H", 0.8333, 0.5, 0.3293], ["H", 0.0, 0.8333, 0.3293], ["H", 1.0, 0.3333, 0.3293], ["Ga", 0.0142, 0.4982, 0.0019], ["Ga", 0.1886, 0.8285, 0.0009], ["Ga", 0.0011, 0.0132, 0.0016], ["Ga", 0.1663, 0.3333, 0.0017], ["Ga", 0.3406, 0.6664, 0.0003], ["Ga", 0.3431, 0.1713, 0.0002], ["Ga", 0.498, 0.4935, 0.9998], ["Ga", 0.6716, 0.8346, 0.999], ["Ga", 0.5066, 0.0031, 0.9991], ["Ga", 0.7065, 0.3405, 0.9887], ["Ga", 0.8067, 0.6385, 0.9977], ["Ga", 0.8342, 0.162, 0.9989], ["N", 0.1786, 0.6649, 0.0154], ["N", 0.3422, 0.0037, 0.0135], ["N", 0.1717, 0.1661, 0.0146], ["N", 0.3363, 0.4985, 0.0133], ["N", 0.5059, 0.8372, 0.0131], ["N", 0.5146, 0.336, 0.0106], ["N", 0.6604, 0.6614, 0.0137], ["N", 0.8333, 0.9972, 0.0148], ["N", 0.6711, 0.1701, 0.0111], ["N", 0.8457, 0.501, 0.0121], ["N", 0.0171, 0.8406, 0.0101], ["N", 0.998, 0.3244, 0.0146], ["Ga", 0.1682, 0.6649, 0.0544], ["Ga", 0.3367, 0.0028, 0.0534], ["Ga", 0.1689, 0.1681, 0.054], ["Ga", 0.3343, 0.5001, 0.0533], ["Ga", 0.501, 0.8345, 0.0529], ["Ga", 0.5041, 0.3343, 0.0514], ["Ga", 0.6641, 0.6657, 0.0533], ["Ga", 0.8314, 0.0002, 0.054], ["Ga", 0.6668, 0.1685, 0.0516], ["Ga", 0.8326, 0.4969, 0.0523], ["Ga", 0.9956, 0.8321, 0.0546], ["Ga", 0.9992, 0.3311, 0.0538], ["N", 0.0, 0.5, 0.0666], ["N", 0.1667, 0.8333, 0.0666], ["N", 0.0, 0.0, 0.0666], ["N", 0.1667, 0.3333, 0.0666], ["N", 0.3333, 0.6667, 0.0666], ["N", 0.3333, 0.1667, 0.0666], ["N", 0.5, 0.5, 0.0666], ["N", 0.6667, 0.8333, 0.0666], ["N", 0.5, 0.0, 0.0666], ["N", 0.6667, 0.3333, 0.0666], ["N", 0.8333, 0.6667, 0.0666], ["N", 0.8333, 0.1667, 0.0666], ["Ga", 0.0, 0.5, 0.1068], ["Ga", 0.1667, 0.8333, 0.1068], ["Ga", 0.0, 0.0, 0.1068], ["Ga", 0.1667, 0.3333, 0.1068], ["Ga", 0.3333, 0.6667, 0.1068], ["Ga", 0.3333, 0.1667, 0.1068], ["Ga", 0.5, 0.5, 0.1068], ["Ga", 0.6667, 0.8333, 0.1068], ["Ga", 0.5, 0.0, 0.1068], ["Ga", 0.6667, 0.3333, 0.1068], ["Ga", 0.8333, 0.6667, 0.1068], ["Ga", 0.8333, 0.1667, 0.1068], ["N", 0.1667, 0.6667, 0.12], ["N", 0.3333, 1.0, 0.12], ["N", 0.1667, 0.1667, 0.12], ["N", 0.3333, 0.5, 0.12], ["N", 0.5, 0.8333, 0.12], ["N", 0.5, 0.3333, 0.12], ["N", 0.6667, 0.6667, 0.12], ["N", 0.8333, 1.0, 0.12], ["N", 0.6667, 0.1667, 0.12], ["N", 0.8333, 0.5, 0.12], ["N", 0.0, 0.8333, 0.12], ["N", 1.0, 0.3333, 0.12], ["Ga", 0.1667, 0.6667, 0.1603], ["Ga", 0.3333, 1.0, 0.1603], ["Ga", 0.1667, 0.1667, 0.1603], ["Ga", 0.3333, 0.5, 0.1603], ["Ga", 0.5, 0.8333, 0.1603], ["Ga", 0.5, 0.3333, 0.1603], ["Ga", 0.6667, 0.6667, 0.1603], ["Ga", 0.8333, 1.0, 0.1603], ["Ga", 0.6667, 0.1667, 0.1603], ["Ga", 0.8333, 0.5, 0.1603], ["Ga", 0.0, 0.8333, 0.1603], ["Ga", 1.0, 0.3333, 0.1603], ["N", 0.0, 0.5, 0.1734], ["N", 0.1667, 0.8333, 0.1734], ["N", 0.0, 0.0, 0.1734], ["N", 0.1667, 0.3333, 0.1734], ["N", 0.3333, 0.6667, 0.1734], ["N", 0.3333, 0.1667, 0.1734], ["N", 0.5, 0.5, 0.1734], ["N", 0.6667, 0.8333, 0.1734], ["N", 0.5, 0.0, 0.1734], ["N", 0.6667, 0.3333, 0.1734], ["N", 0.8333, 0.6667, 0.1734], ["N", 0.8333, 0.1667, 0.1734], ["Ga", 0.0, 0.5, 0.2137], ["Ga", 0.1667, 0.8333, 0.2137], ["Ga", 0.0, 0.0, 0.2137], ["Ga", 0.1667, 0.3333, 0.2137], ["Ga", 0.3333, 0.6667, 0.2137], ["Ga", 0.3333, 0.1667, 0.2137], ["Ga", 0.5, 0.5, 0.2137], ["Ga", 0.6667, 0.8333, 0.2137], ["Ga", 0.5, 0.0, 0.2137], ["Ga", 0.6667, 0.3333, 0.2137], ["Ga", 0.8333, 0.6667, 0.2137], ["Ga", 0.8333, 0.1667, 0.2137], ["N", 0.1667, 0.6667, 0.2268], ["N", 0.3333, 1.0, 0.2268], ["N", 0.1667, 0.1667, 0.2268], ["N", 0.3333, 0.5, 0.2268], ["N", 0.5, 0.8333, 0.2268], ["N", 0.5, 0.3333, 0.2268], ["N", 0.6667, 0.6667, 0.2268], ["N", 0.8333, 1.0, 0.2268], ["N", 0.6667, 0.1667, 0.2268], ["N", 0.8333, 0.5, 0.2268], ["N", 0.0, 0.8333, 0.2268], ["N", 1.0, 0.3333, 0.2268], ["H", 0.3333, 1.0, 0.2478], ["H", 0.1667, 0.1667, 0.2478], ["H", 0.3333, 0.5, 0.2478], ["H", 0.5, 0.8333, 0.2478], ["H", 0.6667, 0.6667, 0.2478], ["H", 0.6667, 0.1667, 0.2478], ["H", 0.8333, 0.5, 0.2478], ["H", 0.0, 0.8333, 0.2478], ["H", 1.0, 0.3333, 0.2478], ["N", 0.4, 0.2678, 0.8769], ["O", 0.7219, 0.054, 0.8653], ["O", 0.0182, 0.8138, 0.9261], ["Si", 0.2788, 0.5619, 0.7128], ["Sn", 0.0642, 0.5608, 0.8823], ["Si", 0.2261, 0.1555, 0.8872], ["Si", 0.2073, 0.2041, 0.9505], ["O", 0.3661, 0.6806, 0.9626], ["N", 0.1491, 0.2551, 0.7355], ["O", 0.8942, 0.6099, 0.7011], ["Sn", 0.9962, 0.0315, 0.7405], ["Si", 0.4882, 0.4093, 0.8558], ["N", 0.6677, 0.3284, 0.6187], ["Si", 0.1298, 0.4087, 0.8431], ["N", 0.6396, 0.5592, 0.6108], ["O", 0.1976, 0.164, 0.6567], ["O", 0.6904, 0.8099, 0.8789], ["Si", 0.6289, 0.4443, 0.6352], ["Si", 0.3679, 0.472, 0.8087], ["N", 0.3745, 0.4733, 0.7036], ["N", 0.0552, 0.4938, 0.8264], ["O", 0.3657, 0.7805, 0.8025], ["N", 0.8683, 0.167, 0.6179], ["N", 0.9532, 0.2785, 0.9221], ["N", 0.1248, 0.4146, 0.8782], ["Si", 0.1595, 0.3781, 0.7604], ["O", 0.6446, 0.4418, 0.8508], ["O", 0.426, 0.3835, 0.8245], ["O", 0.4861, 0.6819, 0.9158], ["N", 0.8989, 0.9437, 0.7776], ["O", 0.0127, 0.9794, 0.6178], ["O", 0.46, 0.9754, 0.8748], ["Si", 0.7844, 0.4594, 0.686], ["N", 0.467, 0.3846, 0.6525], ["Si", 0.3256, 0.9558, 0.8924], ["Si", 0.2432, 0.5217, 0.6287], ["N", 0.1524, 0.8175, 0.9652], ["O", 0.6823, 0.6267, 0.916], ["O", 0.611, 0.8657, 0.7759], ["Sn", 0.046, 0.1764, 0.6367], ["N", 0.2879, 0.8356, 0.9171], ["N", 0.3644, 0.2077, 0.7148], ["Si", 0.1288, 0.7464, 0.933], ["Si", 0.9655, 0.4239, 0.9423], ["O", 0.7554, 0.3, 0.8284], ["Si", 0.3124, 0.832, 0.6275], ["N", 0.9083, 0.8211, 0.9825], ["O", 0.3574, 0.7285, 0.7057], ["O", 0.3402, 0.1979, 0.9629], ["Si", 0.5169, 0.2556, 0.8992], ["Sn", 0.4614, 0.9638, 0.943], ["Si", 0.4964, 0.677, 0.9491], ["O", 0.013, 0.3554, 0.77], ["N", 0.2662, 0.6732, 0.6139], ["O", 0.0216, 0.8212, 0.6625], ["O", 0.1802, 0.3587, 0.6133], ["Sn", 0.8006, 0.2818, 0.6372], ["N", 0.6471, 0.0558, 0.92], ["N", 0.1594, 0.0119, 0.7615], ["O", 0.4853, 0.6206, 0.7967], ["Si", 0.3531, 0.2116, 0.6453], ["Sn", 0.048, 0.9254, 0.7976], ["O", 0.7203, 0.5217, 0.9659], ["O", 0.0724, 0.4956, 0.9678], ["Si", 0.6235, 0.5089, 0.9402], ["N", 0.8641, 0.3703, 0.6748], ["O", 0.6648, 0.8209, 0.6142], ["O", 0.1246, 0.0569, 0.828], ["Si", 0.772, 0.9939, 0.7721], ["O", 0.1249, 0.4944, 0.6986], ["Si", 0.7148, 0.9137, 0.8534], ["O", 0.5687, 0.6533, 0.6597], ["Si", 0.324, 0.8467, 0.6938], ["Si", 0.0767, 0.2719, 0.9], ["Si", 0.4355, 0.5022, 0.6694], ["O", 0.3481, 0.1785, 0.6136], ["O", 0.6409, 0.796, 0.962], ["O", 0.565, 0.3641, 0.9245], ["O", 0.4532, 0.9557, 0.6144], ["O", 0.8659, 0.9638, 0.8397], ["O", 0.7408, 0.5187, 0.6598], ["Si", 0.5804, 0.665, 0.6258], ["Si", 0.4805, 0.183, 0.6951], ["O", 0.5043, 0.5471, 0.8718], ["Sn", 0.9072, 0.3001, 0.8066], ["O", 0.4196, 0.1017, 0.9141], ["O", 0.2115, 0.9997, 0.8829], ["O", 0.9757, 0.8878, 0.7116], ["O", 0.171, 0.31, 0.9654], ["Si", 0.0319, 0.4003, 0.6735], ["N", 0.1999, 0.2321, 0.9167], ["N", 0.0774, 0.1505, 0.8753], ["O", 0.1922, 0.7415, 0.8626], ["O", 0.2526, 0.5318, 0.7451], ["O", 0.8176, 0.0375, 0.7393], ["O", 0.4965, 0.5255, 0.9571], ["O", 0.2922, 0.5058, 0.8334], ["O", 0.1659, 0.8123, 0.7049], ["O", 0.264, 0.3787, 0.7841], ["Si", 0.5124, 0.7786, 0.8018], ["O", 0.8089, 0.0823, 0.9649], ["O", 0.7754, 0.1169, 0.7901], ["O", 0.3178, 0.8361, 0.6607], ["N", 0.4313, 0.0127, 0.7082], ["O", 0.635, 0.3264, 0.6987], ["O", 0.2997, 0.5079, 0.6586], ["O", 0.92, 0.7043, 0.6141], ["Si", 0.2964, 0.3105, 0.7179], ["O", 0.4293, 0.1413, 0.6633], ["Si", 0.0055, 0.7795, 0.6955], ["Si", 0.042, 0.8773, 0.9569], ["Si", 0.0279, 0.8418, 0.6297], ["Sn", 0.2961, 0.0182, 0.7368], ["O", 0.8776, 0.4991, 0.8692], ["Si", 0.7402, 0.3707, 0.8564], ["Sn", 0.1838, 0.6992, 0.8224], ["O", 0.4203, 0.5741, 0.6133], ["O", 0.0162, 0.2462, 0.6719], ["O", 0.0799, 0.7703, 0.8021], ["O", 0.0772, 0.0395, 0.9595], ["O", 0.183, 0.8674, 0.6173], ["N", 0.6483, 0.248, 0.8818], ["O", 0.5946, 0.8362, 0.8307], ["Si", 0.7929, 0.171, 0.9398], ["Si", 0.5917, 0.6657, 0.8945], ["N", 0.7974, 0.3162, 0.9556], ["Si", 0.0209, 0.1038, 0.8426], ["Si", 0.6228, 0.0825, 0.8858], ["N", 0.035, 0.5766, 0.9226], ["N", 0.0314, 0.2479, 0.8287], ["O", 0.0785, 0.4717, 0.6427]]}, "definitions": "The barrier for holes is the channel's valence edge less the insulator's, and that for electrons is the insulator's conduction edge less the channel's. By our own rule, the glass's valence edge passes over one filled level for every 20 anions, which in oxides usually puts it 0.2 to 0.7 eV under the highest, and with nitrogen can put it further. Its conduction edge passes over up to as many empty levels that are spread over fewer than ten atoms.", "notes_on_the_results": {"why_null": "Most of this design's stacks have no gap, so charge can cross their interfaces and pin the line-up. The mean barriers are left null, as are those of each stack with no gap."}, "run_times": ["r²SCAN and HSE06 on the channel's crystal (4 atoms): 11 s on 16 vCPUs (Intel Xeon).", "melt, quench and vibrations of the glass with PET-MAD, 6 runs (123 atoms): 2,297 to 3,417 s each on 4 vCPUs (AMD EPYC).", "r²SCAN relaxation of the glass in the DFT code, 4 runs (123 atoms): 362 to 623 s each on 16 vCPUs (Intel Xeon).", "levels of the glass in the DFT code, once with HSE06 and twice with dielectric-dependent PBE0, 4 runs (123 atoms): 435 to 542 s each on 16 vCPUs (Intel Xeon).", "r²SCAN relaxation of the glass in the DFT code, with no result, 2 runs: 536 to 1,487 s each on 16 vCPUs (Intel Xeon).", "melt and quench of the insulator on the channel with PET-MAD, 10 runs (299 atoms): 1,091 to 2,646 s each on 16 vCPUs (AMD EPYC, Intel Xeon).", "r²SCAN relaxation of the stack in the DFT code, 10 runs (389 atoms): 500 to 1,036 s each on 16 vCPUs (Intel Xeon)."]}